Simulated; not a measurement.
{"formula": "Sr6RhIr", "space_group": "C2/m", "property": "Bader charges", "method": {"name": "r²SCAN+rVV10, with Bader's analysis of the density", "program": "our DFT code", "known_error": "In our tests on over 100 crystals, our DFT code's and VASP's mean charges of an element differed by 0.01 e in the median, and by about 0.3 e at most, in perchlorates, where our DFT code's match a calculation with all the electrons."}, "notes": ["Sites are numbered by element in the order of the structure's list, and are given only where an element's atoms differ by 0.05 e or more.", "A Bader charge is not an oxidation state: in a salt it's usually smaller, and in an alloy it also counts how the atoms share the space.", "Our own script averages the atoms' charges, and gives any maximum of the density on a bond between two like atoms of a non-metal or metalloid to those atoms.", "Electrons between the atoms, as in an electride, count as an atom's unless the density has a maximum there.", "The values leave out spin–orbit coupling."], "caution": "The crystal's structure or ground state is in some doubt; see the notes after the results.", "values": {"mean_charges_e": {"Sr": 0.93, "Rh": -2.73, "Ir": -2.86}, "charges_of_unlike_sites_e": {"Sr1": 0.87, "Sr2": 0.96}, "mean_basin_volumes_Å3": {"Sr": 33.8, "Rh": 62.2, "Ir": 61.7}}, "structure": {"cell": {"a": 7.348, "b": 12.671, "c": 7.344, "beta": 107.07}, "sites": [["Sr", "4i", 0.2501, 0, 0.7479], ["Sr", "8j", 0.2476, 0.3453, 0.7501], ["Rh", "2a", 0, 0, 0], ["Ir", "2d", 0, 0.5, 0.5]], "relaxed_in": "r²SCAN+rVV10", "starting_structure": "a calculated one from the Alexandria database"}, "ground_state": {"method": "r²SCAN+rVV10", "program": "our DFT code", "energy_above_hull_meV_per_atom": 59, "magnetic_order": "none"}, "notes_on_the_results": {"notes": ["The remaining notes are on the crystal's structure and ground state.", "Another structure of this formula, one from OQMD in space group Amm2, lies 28 meV per atom below the crystal."]}, "run_times": {"this_property": ["Our DFT code, r²SCAN+rVV10 single point with Bader charges (8 atoms, 288 k-points): 22 s on 16 vCPUs (Intel Xeon)."]}}